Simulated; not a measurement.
{"formula": "C28H32NiP2S2", "space_group": "P-1", "property": "orbital make-up of the electronic states", "method": {"name": "r²SCAN+rVV10, with Löwdin's projections of the states", "program": "our DFT code", "known_error": "In our tests on 61 crystals, our DFT code and VASP agreed within 0.05 eV on a centre and 1 point on a share nine times in ten, but another choice of orbitals often changes a share by 10 to 60% of itself, and typically moves a centre by 0.1 eV, or by 0.3 for an early metal's d and 0.7 for a metal's p."}, "notes": ["Our DFT code projects the states on free atoms' orbitals, made orthogonal by Löwdin's method, and our own script averages over energy, so counts and shares are approximate.", "A shell's centre is the mean energy of the middle 80% of its filled states, over all its element's atoms, and its marks are the means around their 10% and 90% points. Its count includes its share of the bonds, so a formally empty shell has one too.", "Energies are from the valence-band top, and states are counted down to −12 eV, or −17 for C 2p, P 3p and S 3p. A shell may have gaps between its marks, so its centre is a mean and needn't be a level. Weight in a distant band can pull a mark far out, and the centre too.", "The shares of the highest filled and the lowest empty state are means over any states that are degenerate with them. Those within 0.3 eV can differ, since a flatter band nearby can outweigh that state.", "The rest of the states lies in shells that aren't named, such as most elements' outer s, or in no orbital, as between the atoms. Most metals' empty p shells aren't projected on, so their neighbours' counts and shares take in part of that weight.", "The remaining notes are on the crystal's structure and ground state.", "In a crystal of molecules, the gap in r²SCAN+rVV10 was typically 35 to 45% narrower than by G₀W₀ in our tests."], "structure": {"cell": {"a": 7.936, "b": 8.811, "c": 9.91, "alpha": 89.91, "beta": 110.73, "gamma": 101.73}, "sites": [["Ni", "1a", 0, 0, 0], ["C", "2i", 0.051, 0.0847, 0.6693], ["C", "2i", 0.0606, 0.689, 0.6652], ["C", "2i", 0.1048, 0.7693, 0.7996], ["C", "2i", 0.1787, 0.7789, 0.2314], ["C", "2i", 0.1927, 0.6271, 0.2061], ["C", "2i", 0.198, 0.6713, 0.6141], ["C", "2i", 0.2181, 0.3343, 0.882], ["C", "2i", 0.2914, 0.8266, 0.8839], ["C", "2i", 0.3376, 0.8889, 0.3112], ["C", "2i", 0.3626, 0.5854, 0.2638], ["C", "2i", 0.3827, 0.7332, 0.6962], ["C", "2i", 0.4279, 0.8095, 0.8312], ["C", "2i", 0.4808, 0.3057, 0.6537], ["C", "2i", 0.4933, 0.1533, 0.6311], ["P", "2i", 0.038, 0.1574, 0.8362], ["H", "2i", 0.0397, 0.176, 0.5942], ["H", "2i", 0.0606, 0.016, 0.3793], ["H", "2i", 0.0837, 0.3561, 0.3998], ["H", "2i", 0.0723, 0.5398, 0.1428], ["H", "2i", 0.1816, 0.0494, 0.6925], ["H", "2i", 0.1608, 0.6127, 0.508], ["H", "2i", 0.1883, 0.4104, 0.7932], ["H", "2i", 0.2292, 0.3959, 0.9809], ["H", "2i", 0.3279, 0.8851, 0.9899], ["H", "2i", 0.3493, 0.3028, 0.8971], ["H", "2i", 0.329, 1.0085, 0.327], ["H", "2i", 0.3712, 0.4669, 0.2441], ["H", "2i", 0.3492, 0.3398, 0.6089], ["H", "2i", 0.3722, 0.066, 0.5693], ["H", "2i", 0.4281, 0.1423, 0.1044], ["H", "2i", 0.4897, 0.7235, 0.6547], ["S", "2i", 0.0772, 0.2087, 0.1459]], "relaxed_in": "r²SCAN+rVV10", "starting_structure": "a measured one from the Crystallography Open Database"}, "values": {"filled_shells": {"Ni 3d": {"electrons_per_atom": 8.8, "centre_eV": -1.31, "lower_mark_eV": -3.5, "upper_mark_eV": -0.3}, "C 2p": {"electrons_per_atom": 3.2, "centre_eV": null, "lower_mark_eV": null, "upper_mark_eV": -2.2}, "P 3p": {"electrons_per_atom": 2.9, "centre_eV": null, "lower_mark_eV": null, "upper_mark_eV": -2.2}, "H 1s": {"electrons_per_atom": 0.7, "centre_eV": -6.4, "lower_mark_eV": -10.2, "upper_mark_eV": -4.0}, "S 3p": {"electrons_per_atom": 4.5, "centre_eV": -2.71, "lower_mark_eV": -6.6, "upper_mark_eV": -0.2}}, "shares_within_0.3_eV_of_the_valence_band_top_percent": {"S 3p": 44, "Ni 3d": 35, "C 2p": 19, "the rest": 2}, "shares_within_0.3_eV_of_the_conduction_band_bottom_percent": {"Ni 3d": 33, "S 3p": 21, "C 2p": 17, "P 3p": 14, "H 1s": 2, "the rest": 12}, "shares_of_the_highest_filled_state_percent": {"S 3p": 45, "Ni 3d": 35, "C 2p": 18, "the rest": 1}, "shares_of_the_lowest_empty_state_percent": {"Ni 3d": 34, "S 3p": 21, "C 2p": 17, "P 3p": 13, "H 1s": 3, "the rest": 13}}, "ground_state": {"method": "r²SCAN+rVV10", "program": "our DFT code", "energy_above_hull_meV_per_atom": 132, "magnetic_order": "none"}, "notes_on_the_results": {"notes": ["Part of C 2p lies far down, among the s bands, which pull its lower mark down to −11.6 eV, and can pull its centre too, which comes out at −5.90 eV, so neither is given as a value.", "Part of P 3p lies far down, among the s bands, which pull its lower mark down to −12.4 eV, and can pull its centre too, which comes out at −5.41 eV, so neither is given as a value."]}, "run_times": {"this_property": ["Our DFT code, r²SCAN+rVV10 single point with density of states (65 atoms, 36 k-points, 336-point k-mesh for the density of states): 1.9 min on 16 vCPUs (AMD EPYC)."]}}